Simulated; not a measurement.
{"formula": "CsYCdSe3", "space_group": "Cmcm", "property": "point defect", "of": {"defect": "Cd on Y's site"}, "method": {"name": "HSE06 supercell at one k-point, with the atoms held where r²SCAN+rVV10 left them after a search in PBEsol, and corrected for its size", "program": "VASP 6.6.1, with our DFT code for the band gap and the permittivities, and pydefect 0.10.1 for the correction", "known_error": "This sort of defect wasn't checked systematically, but donors' levels deeper than 0.1 eV were 0.3 eV from measured ones on average, and anion vacancies' 0.5 eV; it binds localised holes less deeply than our study in r²SCAN, by up to 2 eV in the widest gaps."}, "notes": ["Charges from +1 to −1 were calculated, in a supercell of 48 atoms whose images lie 10.2 Å apart. There, at one mean-value k-point, away from Γ, VASP relaxed ten defect structures with PBEsol, and then, with r²SCAN+rVV10, the best at each charge that the defect held. A relaxation stops, often at its first step in the second functional, once it is predicted to gain under 4 meV more in the first or 8 meV in the second, and that gain is counted. One that runs out of steps may have up to 50 meV left. The size correction (after Kumagai and Oba) uses a static permittivity of 7.0 to 13.3 by axis.", "This Cd has no valence electron left to give once the defect's charge is −1, so at +1 the further holes are on the host's atoms. Only the nearest neighbours are listed, so longer bonds may be left out.", "The remaining notes are on the crystal's structure and ground state.", "The gap in r²SCAN+rVV10 is typically 20 to 30% too narrow, by our tests."], "caution": "Some of these results are doubtful; see the notes after them.", "structure": {"cell": {"a": 4.247, "b": 15.82, "c": 11.094}, "sites": [["Cs", "4c", 0, 0.2571, 0.25], ["Y", "4a", 0, 0, 0], ["Cd", "4c", 0, 0.5431, 0.25], ["Se", "4c", 0, 0.9407, 0.25], ["Se", "8f", 0, 0.379, 0.5444]], "relaxed_in": "r²SCAN+rVV10", "starting_structure": "a measured one from the Crystallography Open Database"}, "values": {"host_band_gap_eV": 3.14, "stable_charges": [1, -1], "further_charges_may_be_stable": true, "transition_levels": [{"charges": "+1/-1", "above_valence_band_eV": 0.61, "below_conduction_band_eV": 2.53}]}, "ground_state": {"method": "r²SCAN+rVV10", "program": "our DFT code", "energy_above_hull_meV_per_atom": 0, "magnetic_order": "none"}, "notes_on_the_results": {"notes": ["VASP then ran HSE06 on four of the defect's structures and on the perfect cell, with the atoms held. Those are the states that were stable in r²SCAN or might become so, and the hybrid hasn't tested any other charge. The valence-band top is the perfect cell's highest level, moved by r²SCAN's step from its k-point to the true top, and the gap of 3.1 eV is HSE06's by our DFT code.", "As the Fermi level rises through the gap, the defect's charge goes from +1 to −1. (+1/−1) lies 0.61 eV above the valence-band top and 2.53 eV below the conduction-band bottom. It takes more than one electron at once, but there the charge 0 lies 0.08 eV higher, so near that a negative U isn't shown.", "Counting from the valence-band top, the study from r²SCAN+rVV10's energies, in the same gap, has (+1/0) unsettled at 0.06 eV; (0/−1) at 0.81 eV. That study's energy at a charge of 0 isn't plain r²SCAN's, whose self-interaction tends to spread a carrier. The trapped hole's energy is taken from its orbital, as calculated in the same structure without that carrier.", "At a charge of −1, it has 6 Se at 2.86 to 3.03 Å, where Y had 6 Se at 2.90 to 2.93 Å. At a charge of +1, it has 6 Se at 2.65 to 3.04 Å, where Y had 6 Se at 2.90 to 2.93 Å, and lies 0.7 Å off the site, and 2 Se atoms have moved 0.8 Å towards the defect's site, and two Se have formed a bond of 2.44 Å.", "With self-interaction taken out, the study in r²SCAN traps a hole 0.81 eV from the valence-band top, at a charge of 0. Methods can differ by half an eV or more on such a carrier, even on one structure.", "HSE06 often makes so wide a gap too narrow, by a few tenths of an eV or, in the widest, by over 2 eV, so levels may lie further from one edge or both than is given, and one just inside the true gap may be missed."]}, "run_times": {"this_property": ["Our DFT code, r²SCAN single point, 2 runs (12 atoms): 15 s (24 k-points) and 19 s (120 k-points) on 4 vCPUs (AMD EPYC).", "Our DFT code, r²SCAN single point with band energies (12 atoms, 24 k-points, bands at 49 k-points): 9 s on 16 vCPUs (Intel Xeon).", "Our DFT code, r²SCAN single point with band energies (12 atoms, 24 k-points, bands at 8 k-points): 12 s on 4 vCPUs (AMD EPYC).", "Our DFT code, HSE06 single point with band energies (12 atoms, 24 k-points, bands at 1 k-point): 77 s on 16 vCPUs (AMD EPYC).", "Our DFT code, r²SCAN single point with band energies (12 atoms, 81 k-points, bands at 4 k-points): 21 s on 4 vCPUs (Intel Xeon).", "Our DFT code, r²SCAN DFPT Γ-point phonons, permittivity and Born charges with their ground state (12 atoms, 40 k-points, further k-points of its own for the field's response): 59 s on 16 vCPUs (AMD EPYC).", "pydefect, finite-size charge corrections, 18 runs: 1 to 4 s each on 4 vCPUs, summing to 36 s.", "Its runs, timed or not, include those on the perfect crystal, and the semilocal search for the defect's structures."]}}